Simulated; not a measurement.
{"formula": "C12H23NO4", "space_group": "Cc", "property": "orbital make-up of the electronic states", "method": {"name": "r²SCAN+rVV10, with Löwdin's projections of the states", "program": "our DFT code", "known_error": "In our tests on 61 crystals, our DFT code and VASP agreed within 0.05 eV on a centre and 1 point on a share nine times in ten, but another choice of orbitals often changes a share by 10 to 60% of itself, and typically moves a centre by 0.1 eV, or by 0.3 for an early metal's d and 0.7 for a metal's p."}, "notes": ["Our DFT code projects the states on free atoms' orbitals, made orthogonal by Löwdin's method, and our own script averages over energy, so counts and shares are approximate.", "A shell's centre is the mean energy of the middle 80% of its filled states, over all its element's atoms, and its marks are the means around their 10% and 90% points. Its count includes its share of the bonds, so a formally empty shell has one too.", "Energies are from the valence-band top, and states are counted down to −12 eV. A shell may have gaps between its marks, so its centre is a mean and needn't be a level. Weight in a distant band can pull a mark far out, and the centre too.", "The shares of the highest filled and the lowest empty state are means over any states that are degenerate with them. Those within 0.3 eV can differ, since a flatter band nearby can outweigh that state.", "The rest of the states lies in shells that aren't named, such as most elements' outer s, or in no orbital, as between the atoms.", "The remaining notes are on the crystal's structure and ground state.", "In a crystal of molecules, the gap in r²SCAN+rVV10 was typically 35 to 45% narrower than by G₀W₀ in our tests."], "caution": "Some of these results are doubtful; see the notes after them.", "structure": {"cell": {"a": 13.281, "b": 10.957, "c": 9.526, "beta": 113.91}, "sites": [["C", "4a", 0, 0.0067, 0], ["C", "4a", 0.0448, 0.4128, 0.3291], ["C", "4a", 0.0596, 0.2124, 0.9276], ["C", "4a", 0.0875, 0.106, 0.0394], ["C", "4a", 0.1219, 0.4085, 0.4977], ["C", "4a", 0.1557, 0.281, 0.5609], ["C", "4a", 0.2398, 0.2809, 0.7266], ["C", "4a", 0.2691, 0.1519, 0.7872], ["C", "4a", 0.3306, 0.3716, 0.3303], ["C", "4a", 0.3463, 0.1439, 0.9538], ["C", "4a", 0.3555, 0.2362, 0.3527], ["C", "4a", 0.3851, 0.4494, 0.475], ["H", "4a", 0.0311, 0.1842, 0.8077], ["H", "4a", 0.0264, 0.0608, 0.5923], ["H", "4a", 0.0826, 0.4562, 0.5633], ["H", "4a", 0.0818, 0.2321, 0.5523], ["H", "4a", 0.1053, 0.1426, 0.1541], ["H", "4a", 0.1326, 0.2694, 0.9537], ["H", "4a", 0.1643, 0.0655, 0.0442], ["H", "4a", 0.1939, 0.4638, 0.5106], ["H", "4a", 0.1876, 0.2312, 0.4881], ["H", "4a", 0.1953, 0.0993, 0.7727], ["H", "4a", 0.207, 0.3317, 0.7978], ["H", "4a", 0.2408, 0.3791, 0.286], ["H", "4a", 0.307, 0.1017, 0.7215], ["H", "4a", 0.3151, 0.3286, 0.7374], ["H", "4a", 0.3132, 0.1942, 0.4173], ["H", "4a", 0.3287, 0.1908, 0.2417], ["H", "4a", 0.3353, 0.4693, 0.9662], ["H", "4a", 0.3534, 0.4066, 0.2394], ["H", "4a", 0.3884, 0.3982, 0.5759], ["H", "4a", 0.4227, 0.0264, 0.1161], ["H", "4a", 0.486, 0.1207, 0.3943], ["H", "4a", 0.4948, 0.4574, 0.897], ["H", "4a", 0.4908, 0.191, 0.5558], ["O", "4a", 0.0032, 0.4825, 0.7783], ["O", "4a", 0.0271, 0.3191, 0.2484], ["O", "4a", 0.3665, 0.0295, 1.0025], ["O", "4a", 0.3854, 0.2324, 0.0357], ["N", "4a", 0.4746, 0.2042, 0.4397]], "relaxed_in": "r²SCAN+rVV10", "starting_structure": "a measured one from the Crystallography Open Database"}, "values": {"filled_shells": {"C 2p": {"electrons_per_atom": 2.9, "centre_eV": -4.24, "lower_mark_eV": -8.3, "upper_mark_eV": -1.7}, "H 1s": {"electrons_per_atom": 0.7, "centre_eV": -4.67, "lower_mark_eV": -9.7, "upper_mark_eV": -1.7}, "O 2p": {"electrons_per_atom": 4.7, "centre_eV": -2.8, "lower_mark_eV": -7.0, "upper_mark_eV": -0.1}, "N 2p": {"electrons_per_atom": 3.8, "centre_eV": -6.49, "lower_mark_eV": -10.1, "upper_mark_eV": -2.4}}, "shares_within_0.3_eV_of_the_valence_band_top_percent": {"O 2p": 83, "C 2p": 11, "N 2p": 2, "H 1s": 2, "the rest": 3}, "shares_within_0.3_eV_of_the_conduction_band_bottom_percent": {"C 2p": 46, "O 2p": 30, "H 1s": 15, "the rest": 9}, "shares_of_the_highest_filled_state_percent": {"O 2p": 80, "C 2p": 13, "N 2p": 3, "H 1s": 2, "the rest": 3}, "shares_of_the_lowest_empty_state_percent": {"C 2p": 45, "O 2p": 30, "H 1s": 16, "the rest": 9}}, "ground_state": {"method": "r²SCAN+rVV10", "program": "our DFT code", "energy_above_hull_meV_per_atom": 84, "magnetic_order": "none"}, "notes_on_the_results": {"notes": ["What a shell has below the lowest energy that is counted, as in the 2s bands of N, O and F, is left out, so its count can be short. That limit may run through a band here, so the marks and centres of N 2p may depend on it.", "The remaining notes are on the crystal's structure and ground state.", "Its volume ends 5% smaller than in the measured structure from which it began. The calculation leaves out thermal and zero-point expansion."]}, "run_times": {"this_property": ["Our DFT code, r²SCAN+rVV10 single point with density of states (80 atoms, 3×3×3 k-mesh, 7×7×7 k-mesh for the density of states): 4.1 min on 16 vCPUs (Intel Xeon)."]}}